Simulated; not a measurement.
{"formula": "LiBaBS3", "space_group": "P2_1/c", "property": "band gap under pressure", "method": {"name": "r²SCAN, from cells of slightly less and more volume with the shape and atoms relaxed, at 0 K", "program": "dft", "known_error": "In our tests of r²SCAN on nine mostly stiff crystals without moments, the gap's dE/d ln V was on average 1.0 eV from the measured one and its dE/dP 7 meV per GPa, though a soft crystal's error per GPa can be many times that."}, "notes": ["The remaining notes are on the crystal's structure and ground state.", "The gap in r²SCAN is typically 20 to 30% too narrow, by our tests."], "structure": {"cell": {"a": 7.616, "b": 8.716, "c": 8.715, "beta": 116.16}, "sites": [["Li", "4e", 0.1146, 0.075, 0.2072], ["Ba", "4e", 0.3139, 0.6315, 0.1894], ["B", "4e", 0.2283, 0.1586, 0.9203], ["S", "4e", 0.0138, 0.1556, 0.7112], ["S", "4e", 0.2857, 0.5158, 0.5475], ["S", "4e", 0.3825, 0.1721, 0.4896]], "relaxed_in": "r²SCAN", "starting_structure": "a measured one from the Crystallography Open Database"}, "values": {"gap_slope_with_pressure_meV_per_GPa": -51.4, "gap_slope_with_log_volume_eV": 1.9, "least_direct_gap_slope_with_log_volume_eV": 1.9, "hydrostatic_bulk_modulus_GPa": 36.9}, "ground_state": {"method": "r²SCAN", "program": "dft", "energy_above_hull_meV_per_atom": 0, "band_gap_eV": 2.48, "magnetic_order": "none"}, "notes_on_the_results": {"notes": ["With 2% less and more volume (steps of 0.02 in ln V), and the shape and atoms relaxed, the pressure changes by +0.78 and −0.70 GPa, which is a bulk modulus of 36.9 GPa. Each 1% of volume changes a by 0.48%, b by 0.24% and c by 0.36%, and the angles too.", "The r²SCAN gap changes by −38 meV when squeezed and by +38 meV when stretched, so dE/d ln V is 1.90 eV and dE/dP is −51.4 meV per GPa.", "The gap stays direct, so the least direct gap has nearly the same slope."]}, "run_times": {"this_property": ["r²SCAN relaxation in a fixed cell, 9 runs (24 atoms, 90 k-points): from 23 s (2 steps) to 33 s (5 steps) on 16 vCPUs (AMD EPYC), summing to 4.2 min.", "r²SCAN single point with band energies, 3 runs (24 atoms, 20 k-points): from 10 s (bands at 37 k-points) to 14 s (bands at 33 k-points) on 16 vCPUs (AMD EPYC), summing to 36 s.", "Together these used 78 vCPU-minutes."]}}